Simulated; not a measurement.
{"formula": "FeSe", "space_group": "P4/nmm", "property": "sound speeds, the Debye temperature, and rough estimates of the thermal conductivity", "method": {"name": "Christoffel's equation for sound, starting from the crystal as relaxed in optB88-vdW", "program": "VASP 6.6.1", "run_in": "optB88-vdW", "by_quantity": ["Debye temperature, longitudinal speed of sound, transverse speed of sound: optB88-vdW, from the elastic constants"], "in_general": "The elastic constants, from strained cells in the ground state's own method, give the speeds and the Debye temperature. Cahill's model gives the conductivity of a glass, and Slack's formula a rough one for the crystal, with no scattering calculated and the anharmonicity guessed from Poisson's ratio. In our test on 51 measured crystals, with r²SCAN's elastic constants, Slack's was typically off by a factor of 2.6, either way. The ground state's own program gives the stresses. Our own scripts fit the elastic constants to them, and apply the published formulas.", "caveats": ["The ground state's runs didn't search the filling of the open d or f shell, so a state of lower energy, perhaps with a gap, may have been missed."]}, "values": {"longitudinal_sound_speed_of_a_polycrystal_in_km/s": 3.0, "shear_sound_speed_of_a_polycrystal_in_km/s": 1.88, "Debye_mean_of_the_sound_speeds_in_km/s": 1.94, "highest_sound_speed_in_any_direction_in_km/s": 3.9, "lowest_sound_speed_in_any_direction_in_km/s": 1.44, "acoustic_impedance_of_a_polycrystal_in_MRayl": 17.4, "Debye_temperature_from_the_elastic_constants_in_K": 216, "least_lattice_thermal_conductivity_at_300_K_by_Cahill's_model_in_W/(m_K)": 0.5, "lattice_thermal_conductivity_at_300_K_by_Slack's_formula_in_W/(m_K)": null}, "structure": {"origin_choice": 2, "cell": {"a": 3.707, "c": 5.631}, "sites": [["Fe", "2a", 0.75, 0.25, 0], ["Se", "2c", 0.25, 0.25, 0.2607]], "relaxed_in": "optB88-vdW", "starting_structure": "a measured one from the Crystallography Open Database"}, "notes_on_the_results": {"notes": ["Sound, from the elastic constants by VASP's optB88-vdW: in a polycrystal 3.00 km/s lengthwise and 1.88 in shear, from a bulk modulus of 24.8 GPa, a shear modulus of 20.4 GPa and a density of 5.79 g/cm³. Its acoustic impedance is 17.4 MRayl.", "The three waves' speeds in km/s are 3.40, 3.01 and 1.44 along a; 2.36, 1.44 and 1.44 along c. Over all directions they range from 1.44 to 3.90.", "Debye temperature: 216 K, from a mean speed of 1.94 km/s, which is over the single crystal's directions and weights the slowest waves most.", "Cahill's model gives 0.50 W/(m K) at 300 K for the conductivity that its lattice would have as a glass, which is roughly the least that it could have.", "In optB88-vdW it is a metal, whose electrons carry and scatter heat, so Slack's estimate is left out."]}, "run_times": {"this_calculation": ["The learned potential PET-OMat, finite-difference Hessian to precondition DFT's relaxation, 7 runs (8 atoms): 8 to 11 s each on 4 vCPUs (Intel Xeon), summing to 65 s.", "VASP, optB88-vdW relaxation in a fixed cell for the elastic constants, 7 runs (8 atoms, 2,028 k-points, spin-polarised): from 32 min (3 steps) to 3.8 h (5 steps) on 16 vCPUs, summing to 16 h.", "Together these used 250 vCPU-hours."]}}